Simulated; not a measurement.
{"formula": "Ag2InGaSe4", "space_group": "I-4", "property": "spin–orbit splittings at the band edges", "method": {"name": "r²SCAN with spin–orbit coupling", "program": "dft", "known_error": "In our tests on 11 semiconductors with no atom heavier than tellurium, r²SCAN's split-off energies were typically 5% under the measured ones (in Carrier and Wei, arXiv:cond-mat/0403409), while its gaps are usually too narrow, and its spin splittings have had only one test against measurement (Sakano et al., arXiv:1205.3005)."}, "notes": ["The bands, and so the gap, were made self-consistent with spin–orbit coupling, with no atom moved.", "Coordinates of k are in the reciprocal axes of the conventional cell.", "The remaining notes are on the crystal's structure and ground state.", "r²SCAN+rVV10 puts Cu's and Ag's filled d levels too high, so such a compound's gap is typically 0.6 to 1.1 eV too narrow, and can close."], "caution": "Some of these results are doubtful; see the notes after them.", "values": {"r²SCAN_gap_without_the_coupling_eV": 0.64, "r²SCAN_gap_with_the_coupling_eV": 0.6, "valence_top_at": "near k = (0.03, 0, 0)", "conduction_bottom_at": "Γ", "valence_split_off_energy_eV": 0.21, "valence_spin_splitting_meV": 18, "valence_spin_splitting_coefficient_α_eV_Å": 0.33, "conduction_spin_splitting_meV": 0, "conduction_spin_splitting_coefficient_α_eV_Å": 0.1}, "measured": ["Measured on AgGa0.5In0.5Se2 (alloy, I-42d): band gap 1.4 eV (optical transmission edge)."], "structure": {"cell": {"a": 6.051, "c": 11.37}, "sites": [["Ag", "2a", 0, 0, 0], ["Ag", "2c", 0, 0.5, 0.25], ["In", "2b", 0, 0, 0.5], ["Ga", "2d", 0, 0.5, 0.75], ["Se", "8g", 0.2316, 0.2642, 0.6312]], "relaxed_in": "r²SCAN+rVV10", "starting_structure": "a calculated one from the Materials Project"}, "ground_state": {"method": "r²SCAN+rVV10", "program": "dft", "energy_above_hull_meV_per_atom": 1, "magnetic_order": "none"}, "notes_on_the_results": {"notes": ["r²SCAN's gap with the coupling, 0.60 eV, is well under HSE06's with spin–orbit coupling, 1.14, which can make the spin splittings many times too large.", "Without the coupling, the valence edge at Γ has three levels within 198 meV. With it, the second pair of levels there lies 156 meV lower than the first, and the third 335 meV lower. That fits one threefold level which the crystal field has split, with a split-off energy of 215 meV, though the levels' orbitals weren't examined.", "Without the coupling, the conduction edge isn't a threefold level that lies clear of the other bands, so it gets no split-off energy.", "Spins at the valence edge: the band's two branches lie 18 meV apart. The edge lies 0.027 Å⁻¹ from Γ, where time reversal makes them meet, and 4.1 meV higher than the band there. Near Γ they part by 2αk, with a linear coefficient α of 0.33 eV Å across [0 0 1] and next to nothing along it. The spins turn the opposite way to k as k goes round the point, in Dresselhaus's pattern. Their component along any one axis makes up at most 50% of their squared length, with each direction of k weighted by its splitting squared.", "Spins at the conduction edge: the band's two branches lie within 1 meV of each other. Near Γ they part by 2αk, with a linear coefficient α of 0.10 eV Å across [0 0 1] and next to nothing along it. The spins turn the opposite way to k as k goes round the point, in Dresselhaus's pattern. Their component along any one axis makes up at most 50% of their squared length, with each direction of k weighted by its splitting squared."]}, "run_times": {"this_property": ["r²SCAN single point, 2 runs (8 atoms): 4 s (4×4×4 k-mesh) and 10 s (200 k-points) on 4 vCPUs (AMD EPYC).", "r²SCAN single point with band energies, 2 runs (8 atoms, 5×5×5 k-mesh): 12 s (bands at 3 k-points) and 21 s (bands at 97 k-points) on 4 vCPUs (AMD EPYC).", "r²SCAN+SOC single point with band energies (8 atoms, 75 k-points, with a search for the band edges): 2.9 min on 16 vCPUs (Intel Xeon).", "Together these used 49 vCPU-minutes."]}}